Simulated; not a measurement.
{"formula": "CdGa4As4Se", "space_group": "R3m", "property": "spin–orbit splittings at the band edges", "method": {"name": "r²SCAN with spin–orbit coupling", "program": "dft", "known_error": "In our tests on 11 semiconductors with no atom heavier than tellurium, r²SCAN's split-off energies were typically 5% under the measured ones (in Carrier and Wei, arXiv:cond-mat/0403409), while its gaps are usually too narrow, and its spin splittings have had only one test against measurement (Sakano et al., arXiv:1205.3005)."}, "notes": ["The bands, and so the gap, were made self-consistent with spin–orbit coupling, with no atom moved."], "caution": "Some of these results are doubtful; see the notes after them.", "structure": {"cell": {"a": 4.042, "c": 50.446}, "sites": [["Cd", "3a", 0, 0, 0], ["Ga", "3a", 0, 0, 0.1964], ["Ga", "3a", 0, 0, 0.4004], ["Ga", "3a", 0, 0, 0.5941], ["Ga", "3a", 0, 0, 0.7984], ["As", "3a", 0, 0, 0.0513], ["As", "3a", 0, 0, 0.2453], ["As", "3a", 0, 0, 0.4493], ["As", "3a", 0, 0, 0.8473], ["Se", "3a", 0, 0, 0.6422]], "relaxed_in": "r²SCAN", "starting_structure": "a calculated one from the Materials Project"}, "values": {"r²SCAN_gap_without_the_coupling_eV": 0.75, "r²SCAN_gap_with_the_coupling_eV": 0.64, "valence_top_at": "Γ", "conduction_bottom_at": "Γ", "valence_spin_splitting_meV": 0, "valence_spin_splitting_coefficient_α_eV_Å": "under 0.05", "conduction_spin_splitting_meV": 0, "conduction_spin_splitting_coefficient_α_eV_Å": "under 0.05"}, "ground_state": {"method": "r²SCAN", "program": "dft", "energy_above_hull_meV_per_atom": 24, "magnetic_order": "none"}, "notes_on_the_results": {"notes": ["Without the coupling, the valence edge at Γ has three levels within 175 meV. With it, the second pair of levels there lies 106 meV lower than the first, and the third 384 meV lower. The closest fit to one threefold level has a split-off energy of 293 meV. That doesn't count as a value, since without the coupling another level lies only 251 meV beyond them, and may be among those pairs.", "Without the coupling, the conduction edge isn't a threefold level that lies clear of the other bands, so it gets no split-off energy.", "Spins at the valence edge: the band's two branches lie within 1 meV of each other. Near Γ they have no splitting that is linear in k, or one with a coefficient under 0.05 eV Å.", "Spins at the conduction edge: the band's two branches lie within 1 meV of each other. Near Γ they have no splitting that is linear in k, or one with a coefficient under 0.05 eV Å.", "The remaining notes are on the crystal's structure and ground state.", "At its size, the gap in r²SCAN is typically 20 to 40% too narrow, by our tests, and can be under half the real one."]}, "run_times": {"this_property": ["r²SCAN+SOC single point with band energies (10 atoms, 100 k-points, with a search for the band edges): 2.6 min on 16 vCPUs (AMD EPYC)."]}}